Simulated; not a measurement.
{"formula": "Sr3(SH)4S", "space_group": "P-3m1", "property": "orbital make-up of the electronic states", "method": {"name": "r²SCAN+rVV10, with Löwdin's projections of the states", "program": "our DFT code", "known_error": "In our tests on 61 crystals, our DFT code and VASP agreed within 0.05 eV on a centre and 1 point on a share nine times in ten, but another choice of orbitals often changes a share by 10 to 60% of itself, and typically moves a centre by 0.1 eV, or by 0.3 for an early metal's d and 0.7 for a metal's p."}, "notes": ["Our DFT code projects the states on free atoms' orbitals, made orthogonal by Löwdin's method, and our own script averages over energy, so counts and shares are approximate.", "A shell's centre is the mean energy of the middle 80% of its filled states, over all its element's atoms, and its marks are the means around their 10% and 90% points. Its count includes its share of the bonds, so a formally empty shell has one too.", "Energies are from the valence-band top, and states are counted down to −12 eV, or −17 for S 3p. A shell may have gaps between its marks, so its centre is a mean and needn't be a level. Weight in a distant band can pull a mark far out, and the centre too.", "The shares of the highest filled and the lowest empty state are means over any states that are degenerate with them. Those within 0.3 eV can differ, since a flatter band nearby can outweigh that state.", "The rest of the states lies in shells that aren't named, such as most elements' outer s, or in no orbital, as between the atoms. Most metals' empty p shells aren't projected on, so their neighbours' counts and shares take in part of that weight.", "The empty d shell of Sr is projected on for the shares, and not for the counts.", "The d shell of Sr is wide enough to take in part of the neighbours' states, so its weight in the filled states can be too high.", "The remaining notes are on the crystal's structure and ground state.", "The gap in r²SCAN+rVV10 is typically 20 to 30% too narrow, by our tests."], "structure": {"cell": {"a": 4.486, "c": 15.626}, "sites": [["Sr", "1a", 0, 0, 0], ["Sr", "2d", "1/3", "2/3", 0.3918], ["H", "2d", "1/3", "2/3", 0.1777], ["H", "2d", "1/3", "2/3", 0.7865], ["S", "1b", 0, 0, 0.5], ["S", "2d", "1/3", "2/3", 0.0919], ["S", "2d", "1/3", "2/3", 0.7006]], "relaxed_in": "r²SCAN+rVV10", "starting_structure": "a calculated one, made by putting other elements into a structure from the Materials Project or the Crystallography Open Database and relaxing it with the learned potential PET-OMat"}, "values": {"filled_shells": {"H 1s": {"electrons_per_atom": 0.6, "centre_eV": -5.97, "lower_mark_eV": -12.0, "upper_mark_eV": -4.0}, "S 3p": {"electrons_per_atom": 5.1, "centre_eV": -1.4, "lower_mark_eV": -4.4, "upper_mark_eV": -0.4}}, "shares_within_0.3_eV_of_the_valence_band_top_percent": {"S 3p": 94, "Sr 4d": 4, "the rest": 2}, "shares_within_0.3_eV_of_the_conduction_band_bottom_percent": {"Sr 4d": 77, "H 1s": 8, "S 3p": 5, "the rest": 10}, "shares_of_the_highest_filled_state_percent": {"S 3p": 99, "the rest": 1}, "shares_of_the_lowest_empty_state_percent": {"Sr 4d": 79, "H 1s": 8, "S 3p": 4, "the rest": 9}}, "ground_state": {"method": "r²SCAN+rVV10", "program": "our DFT code", "energy_above_hull_meV_per_atom": 57, "magnetic_order": "none"}, "run_times": {"this_property": ["Our DFT code, r²SCAN+rVV10 single point with density of states, 2 runs (12 atoms, 147 k-points, 784-point k-mesh for the density of states): 12 to 13 s each on 16 vCPUs (Intel Xeon).", "Of these, the runs added for the analysis of the shells (methods run: r²SCAN+rVV10) used 3.2 vCPU-minutes.", "Of these, the runs added for the analysis of the band edges (methods run: r²SCAN+rVV10) used 3.5 vCPU-minutes.", "A calculation may also rest on runs that weren't added for it."]}}